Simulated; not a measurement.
{"formula": "Na4Tl3InO8", "space_group": "R-3m", "property": "electric field gradients and quadrupole couplings", "method": {"name": "r²SCAN", "program": "dft", "known_error": "In our tests on 74 crystals, 83 quadrupole couplings of various elements lay typically 10% from the measured ones, and within 25% four times in five, though small ones can be far off."}, "notes": ["The gradients are for atoms at rest. Vzz is the tensor's principal value of largest size. A coupling is the size of eQVzz/h, for the isotope's tabulated quadrupole moment Q (Stone, IAEA, INDC(NDS)-0833, 2021). A site's number counts its element's sites in the structure's order.", "Spin–orbit coupling is left out, which can move the gradients at and beside Tl and In. In our tests it moved some heavy elements' by next to nothing, and Bi's in Bi₂Se₃ by over half.", "We haven't compared a gradient at Tl with measurement, so the known error doesn't cover it.", "The remaining notes are on the crystal's structure and ground state.", "The gap of an oxide of Zn, Cd, In or tetravalent Sn in r²SCAN is often half the real one."], "values": {"sites": {"Na1": {"Vzz_1e21_V_per_m2": 0.007, "asymmetry": 0.0, "isotope": "23Na", "quadrupole_coupling_size_MHz": 0.018, "highest_NQR_line_MHz": 0.009}, "Na2": {"Vzz_1e21_V_per_m2": -0.26, "asymmetry": 0.32, "isotope": "23Na", "quadrupole_coupling_size_MHz": 0.646, "highest_NQR_line_MHz": 0.328}, "Tl": {"Vzz_1e21_V_per_m2": 8.78, "asymmetry": 0.33}, "In": {"Vzz_1e21_V_per_m2": 3.19, "asymmetry": 0.0, "Vzz_axis": "along c", "isotope": "115In", "quadrupole_coupling_size_MHz": 59.5, "highest_NQR_line_MHz": 9.92}, "O1": {"Vzz_1e21_V_per_m2": -2.18, "asymmetry": 0.0, "isotope": "17O", "quadrupole_coupling_size_MHz": 1.35, "highest_NQR_line_MHz": 0.404}, "O2": {"Vzz_1e21_V_per_m2": -2.81, "asymmetry": 0.12, "isotope": "17O", "quadrupole_coupling_size_MHz": 1.74, "highest_NQR_line_MHz": 0.52}}}, "structure": {"cell": {"a": 6.671, "c": 16.4}, "sites": [["Na", "3a", 0, 0, 0], ["Na", "9e", 0.5, 0, 0], ["Tl", "9d", 0.5, 0, 0.5], ["In", "3b", 0, 0, 0.5], ["O", "6c", 0, 0, 0.2423], ["O", "18h", 0.1612, 0.8388, 0.5738]], "relaxed_in": "r²SCAN", "starting_structure": "a calculated one from the Alexandria database"}, "ground_state": {"method": "r²SCAN", "program": "dft", "energy_above_hull_meV_per_atom": 4, "magnetic_order": "none"}, "notes_on_the_results": {"notes": ["By Löwdin's projections, In's p orbital along the axis of Vzz holds 0.42 electrons, and the two across it 0.41 each on average. These counts move charge from anions to cations, so they compare only between sites with like neighbours, and to about 0.03 electron. In our tests an imbalance of under 0.2 electron followed the gradient poorly."]}, "run_times": {"this_property": ["r²SCAN single point with electric field gradients (16 atoms, 6×6×6 k-mesh): 11 s on 4 vCPUs (AMD EPYC).", "r²SCAN single point (16 atoms, 6×6×6 k-mesh): 14 s on 4 vCPUs (AMD EPYC).", "Together these used 1.7 vCPU-minutes."]}}